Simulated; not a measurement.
{"formula": "C10H5F4MnO2", "space_group": "P-1", "property": "effective masses", "method": {"name": "r²SCAN+rVV10 without spin–orbit coupling or phonons, as the bare bands' conductivity masses, averaged over each edge's carriers at 300 K", "program": "The DFT code and BoltzTraP2 26.3.1"}, "notes": ["A carrier's mass is the harmonic mean over directions.", "The distance to the next band is the least at one k-point, among the states within 0.1 eV of the edge.", "A density-of-states mass gives the effective density of states at 300 K, and can lie under the conductivity mass where a band isn't parabolic.", "Values are capped at 50 mₑ. A heavier mass is only rough, and the interpolation's noise can make it far too light.", "Coordinates of k are in the reciprocal axes of the conventional cell.", "The remaining notes are on the crystal's structure and ground state.", "In a crystal of molecules, the gap in r²SCAN+rVV10 was typically 35 to 45% narrower than by G₀W₀ in our tests."], "caution": "The crystal's structure or ground state is in some doubt; see the notes after the results.", "structure": {"cell": {"a": 6.407, "b": 6.671, "c": 11.462, "alpha": 82.24, "beta": 90.74, "gamma": 73.88}, "sites": [["Mn", "2i", 0.0359, 0.2392, 0.2237], ["H", "2i", 0.3038, 0.4787, 0.1004], ["H", "2i", 0.2999, 0.45, 0.3361], ["H", "2i", 0.3267, 0.098, 0.042], ["H", "2i", 0.3277, 0.0487, 0.4247], ["H", "2i", 0.3423, 0.8303, 0.2409], ["C", "2i", 0.0958, 0.9238, 0.6888], ["C", "2i", 0.1154, 0.7904, 0.8998], ["C", "2i", 0.1555, 0.552, 0.6883], ["C", "2i", 0.1602, 0.4574, 0.8043], ["C", "2i", 0.235, 0.5229, 0.5855], ["C", "2i", 0.3143, 0.3379, 0.1612], ["C", "2i", 0.3144, 0.3219, 0.2858], ["C", "2i", 0.3272, 0.136, 0.1304], ["C", "2i", 0.3266, 0.1104, 0.3326], ["C", "2i", 0.3346, -0.0051, 0.2358], ["O", "2i", 0.181, 0.0266, 0.6296], ["O", "2i", 0.2143, 0.8109, 0.9798], ["F", "2i", 0.0646, 0.2994, 0.8314], ["F", "2i", 0.1863, 0.6649, 0.4888], ["F", "2i", 0.3761, 0.3495, 0.5593], ["F", "2i", 0.3478, 0.3985, 0.8744]], "relaxed_in": "r²SCAN+rVV10", "starting_structure": "a measured one from the Crystallography Open Database"}, "values": {"electron_mass_mₑ": 4.3, "electron_masses_by_direction_mₑ": {"at 2° from a": 1.8, "at 4° from c": 9.8, "at 4° from the normal to the ac plane": "over 50"}, "electron_density_of_states_mass_mₑ": 6.8, "effective_density_of_conduction_states_at_300_K_per_cm3": 4.4e+20, "conduction_bottom_at": "near k = (0.02, 0.31, 0.45)", "distance_to_the_next_conduction_band_eV": 0.01, "hole_mass_mₑ": 24, "hole_masses_by_direction_mₑ": {"at 3° from a": 9.9, "at 11° from the normal to the ac plane": 49, "at 2° from the normal to the ab plane": "over 50"}, "hole_density_of_states_mass_mₑ": 17, "effective_density_of_valence_states_at_300_K_per_cm3": 1.8e+21, "valence_top_at": "zone-boundary point k = (0, 0.5, 0.5)", "distance_to_the_next_valence_band_eV": 0.01}, "ground_state": {"method": "r²SCAN+rVV10", "program": "dft", "energy_above_hull_meV_per_atom": 502, "magnetic_order": "none"}, "notes_on_the_results": {"notes": ["Electrons, whose edge lies at a point near k = (0.02, 0.31, 0.45): 1.75 mₑ at 2° from a, 9.82 at 4° from c and 58 at 4° from the normal to the ac plane, with a harmonic mean of 4.34. Their density-of-states mass, with all bands and valleys, is 6.79 mₑ. At the edge's own wavevector, the next band lies 0.10 eV higher. Among the states within 0.1 eV of the edge, that vertical distance falls to about 0.01 eV.", "The valence band comes within 0.02 eV of its top at a point near k = (0.02, 0.31, 0.45) too.", "Holes, whose edge lies at the zone-boundary point k = (0, 0.5, 0.5): 9.89 mₑ at 3° from a, 49.0 at 11° from the normal to the ac plane and 630 at 2° from the normal to the ab plane, with a harmonic mean of 24.4. Their band comes within 0.02 eV of that edge at a point near k = (0.02, 0.31, 0.45), where the gap counts as direct. Their density-of-states mass, with all bands and valleys, is 17.3 mₑ. At the edge's own wavevector, the next band lies 0.01 eV lower. Among the states within 0.1 eV of the edge, that vertical distance is no smaller.", "The remaining notes are on the crystal's structure and ground state.", "The crystal's relaxation moved far from the starting structure.", "Its volume ends 12% smaller and its cell's b ends 7% shorter than in the measured structure from which it began. The calculation leaves out thermal and zero-point expansion."], "on_the_method": {"known_error": "We have no test on crystals of molecules or on bands as narrow as its electrons' and holes', whose masses depend strongly on the functional, and whose real carriers often hop as small polarons."}}, "run_times": {"this_property": ["r²SCAN+rVV10 single point with band energies, 6 runs (44 atoms, 24 k-points): from 5 s (bands at 2 k-points) to 55 s (bands at 275 k-points) on 16 vCPUs, summing to 2.9 min.", "BoltzTraP2, band interpolation and Boltzmann transport (44 atoms, 6 bands, 442 irreducible k-points): 5 s on 4 vCPUs (Intel Xeon).", "Together these used 47 vCPU-minutes."]}}